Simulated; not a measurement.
{"formula": "In6IBr5", "space_group": "C2/m", "property": "spin–orbit splittings at the band edges", "method": {"name": "r²SCAN with spin–orbit coupling", "program": "dft", "known_error": "In our tests on 11 semiconductors with no atom heavier than tellurium, r²SCAN's split-off energies were typically 5% under the measured ones (in Carrier and Wei, arXiv:cond-mat/0403409), while its gaps are usually too narrow, and its spin splittings have had only one test against measurement (Sakano et al., arXiv:1205.3005)."}, "notes": ["The bands, and so the gap, were made self-consistent with spin–orbit coupling, with no atom moved.", "The crystal has an inversion, which with time reversal keeps every level twofold, so no band's spins are split."], "caution": "The crystal's structure or ground state is in some doubt; see the notes after the results.", "values": {"r²SCAN_gap_without_the_coupling_eV": 0.9, "r²SCAN_gap_with_the_coupling_eV": 0.87, "valence_top_at": "Γ", "conduction_bottom_at": "Γ", "valence_spin_splitting_meV": 0, "valence_spin_splitting_coefficient_α_eV_Å": 0, "conduction_spin_splitting_meV": 0, "conduction_spin_splitting_coefficient_α_eV_Å": 0}, "structure": {"cell": {"a": 7.282, "b": 15.472, "c": 8.022, "beta": 115.71}, "sites": [["In", "4i", 0.3015, 0, 0.7777], ["In", "8j", 0.2195, 0.3277, 0.7214], ["I", "2a", 0, 0, 0], ["Br", "2d", 0, 0.5, 0.5], ["Br", "4g", 0, 0.3072, 0], ["Br", "4h", 0, 0.1321, 0.5]], "relaxed_in": "r²SCAN+rVV10", "starting_structure": "a calculated one from the Alexandria database"}, "ground_state": {"method": "r²SCAN+rVV10", "program": "dft", "energy_above_hull_meV_per_atom": 63, "magnetic_order": "none"}, "notes_on_the_results": {"notes": ["Without the coupling, neither edge is a threefold level that lies clear of the other bands, so no split-off energy is given.", "The remaining notes are on the crystal's structure and ground state.", "The crystal's relaxation moved far from the starting structure.", "At its size, the gap in r²SCAN+rVV10 is typically 20 to 40% too narrow, by our tests, and can be under half the real one."]}, "run_times": {"this_property": ["r²SCAN single point, 2 runs (12 atoms): 6 s (40 k-points) and 10 s (108 k-points) on 4 vCPUs (AMD EPYC).", "r²SCAN single point with band energies (12 atoms, 60 k-points, bands at 127 k-points): 25 s on 16 vCPUs (Intel Xeon).", "r²SCAN single point with band energies (12 atoms, 60 k-points, bands at 5 k-points): 9 s on 4 vCPUs (AMD EPYC).", "r²SCAN+SOC single point with band energies (12 atoms, 48 k-points, with a search for the band edges over many further k-points): 23 s on 16 vCPUs (Intel Xeon).", "Together these used 14 vCPU-minutes."]}}